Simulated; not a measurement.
{"material": "amorphous SiO₂/largely crystalline HfO₂ with an oxide layer of Cs, at 3.6×10¹⁴ cations/cm²", "family": "thinner and thicker dipole layers between amorphous silica and largely crystalline hafnia", "design": {"dopant": "Cs", "codopant": null, "share": 50, "cations": 4}, "added_cations_1e14_per_cm2": {"Cs": 3.63}, "method": "Learned potentials made this structure. NEP89 quenched the two films, and PET-MAD relaxed them, and then, with every mass set to 25 u, melted the middle of the stack at 5000 K, held it at 3200 K for 4.5 ps, cooled it to 1400 K in 9 ps and then to 100 K, and relaxed it. r²SCAN at 500 eV (PAW, Γ point, dipole correction) then relaxed it for up to 12 steps, towards 0.12 eV/Å. Atoms tagged 0 stayed where the potentials put them, and those tagged 2 moved as one body. The undoped stacks' and crystalline oxides' values were calculated beforehand in the DFT code, with the same PAW files. A threshold shift is the vacuum step of a blank, which is the same stack with a layer of HfO₂, less this stack's. The blank's layer has as many cations as this one. What HSE06 adds to the blank is taken from a blank with eight. No cell was tested for whether bonds still join the silica to the hafnia.", "check_against_measurements": "At this dose the method failed its check. With La, Al and Y, mean shifts from the blank were 0.165 V off, where predicting no shift gives 0.166, though the three came out in the measured order. From the stack with no layer, which wasn't the check's zero, they were 0.05 V off. The measured values were interpolated or scaled from other doses, and the other elements and quantities are unchecked at this one. No measured shift was compared for Cs.", "limits": "There is no silicon channel, gate metal or fixed charge, and the layer was put at the interface by hand. The potentials have no explicit long-range electrostatics. PET-MAD's energies favour large dipoles more than r²SCAN's do, so it probably exaggerates differences between layers. The slab's free faces can set its gap. The melt's height is fixed by an assumed volume for each oxide, which the added thickness mostly repeats.", "note": "This is one small glass. Its step scatters from glass to glass by 0.6 to 1.2 V, depending on the layer, so only the mean of many is a prediction. A state's shares are as the DFT code divides it among the atoms, and another division would give other shares.", "zero_of_the_shifts": "The blank only adds HfO₂ to HfO₂, which should shift nothing, yet its vacuum step lies 0.21 ± 0.05 V from that of the stack with no layer, for an unknown cause. So the zero of these shifts is unsure by about that much, and those from the blank were mostly more negative than the measured ones.", "threshold_shift_of_all_cells_V": {"mean": -1.535, "standard_error": 0.116, "cells": 126, "mean_from_the_stack_with_no_layer": -1.317}, "r2SCAN": {"vacuum_step_hafnia_less_silica_eV": 0.689, "slab_gap_eV": 2.979, "highest_filled_state_shares": {"O": 0.92, "Si": 0.0, "Hf": 0.06, "Cs": 0.02}, "lowest_empty_state_shares": {"O": 0.68, "Si": 0.26, "Hf": 0.01, "Cs": 0.05}, "threshold_shift_V": -3.164, "largest_force_left_eV_per_angstrom": 0.489, "dopants": {"Cs": {"effective_coordination_number": 6.09, "oxygen_bond_angstrom": 3.136, "share_of_its_oxygens_on_Si": 0.5, "share_of_its_oxygens_on_Hf": 0.55}}, "Si_O_Si_bridges": 47, "oxygens_on_one_Si": 2, "O_O_bonds": 0}, "structure_from_the_learned_potentials": {"cell_angstrom": [10.5, 10.5, 29.0], "elements": "O O O O O O Si Si Si O O O Si O Si Si Si Si O O O O O Si O O O Si O O Si O O O Si O O O Si O O Si O O O O O Si Si O Si O O O O O Si O O Si O Si O Si Si Si O O Si O O O O Hf Hf O Hf Hf O O Hf O O O Hf O O O O O O O Hf O Hf O O O O O Hf Hf O O O Hf Hf Hf O Hf O Hf O O O Hf O Hf O O O O O Hf O O O O O Hf O O Hf O Hf O O O Hf O O Hf Hf O O Cs Cs Cs O Cs", "tags": "110011000000110100011000011101011011011011000001000010111000010101010111122221121222212121222121212221222112111121121212212111122212111111112212111111", "positions_angstrom": [[0.286, 5.212, 12.778], [2.231, 8.457, 10.84], [2.245, 6.961, 6.22], [9.739, 0.756, 5.433], [1.124, 1.156, 11.389], [6.875, 10.304, 10.573], [4.377, 3.445, 7.001], [8.325, 4.834, 6.782], [2.793, 5.748, 7.148], [3.972, 4.904, 6.369], [1.731, 2.239, 9.071], [9.006, 8.667, 5.761], [3.712, 9.16, 11.08], [3.37, 9.326, 12.707], [6.05, 4.673, 9.01], [7.477, 0.381, 11.998], [5.438, 9.182, 6.838], [8.047, 7.608, 6.558], [8.058, 1.578, 7.204], [2.907, 3.058, 11.33], [4.634, 7.933, 10.644], [2.16, 9.079, 7.971], [0.265, 2.458, 7.01], [9.608, 6.411, 8.792], [4.755, 3.789, 8.562], [6.914, 3.796, 10.047], [1.86, 7.181, 13.305], [0.073, 10.413, 11.387], [3.973, 8.956, 6.162], [8.347, 4.282, 12.104], [6.451, 1.424, 7.082], [7.018, 2.0, 12.079], [2.998, 4.764, 13.274], [10.213, 9.863, 7.64], [9.843, 4.764, 11.511], [0.223, 3.561, 10.825], [1.187, 9.284, 5.563], [5.726, 6.111, 9.56], [3.753, 4.337, 11.903], [9.506, 5.06, 7.894], [9.572, 5.924, 10.372], [1.626, 5.587, 13.747], [5.422, 9.258, 8.481], [1.712, 4.614, 7.62], [3.032, 2.526, 6.888], [6.487, 8.022, 6.431], [5.645, 2.652, 6.37], [4.212, 6.586, 9.834], [9.346, 2.083, 6.344], [3.34, 6.514, 8.461], [2.411, 8.58, 6.435], [6.914, 4.845, 7.628], [6.972, 10.137, 13.279], [8.411, 7.38, 8.167], [0.181, 9.612, 10.002], [9.108, 0.426, 11.76], [1.499, 2.549, 10.647], [0.404, 7.352, 8.564], [8.251, 6.157, 5.845], [1.647, 2.975, 7.642], [6.047, 0.08, 6.278], [1.914, 8.518, 12.459], [5.942, 1.275, 8.615], [6.924, 3.54, 11.631], [10.173, 9.781, 6.019], [5.67, 10.472, 9.529], [8.738, 3.546, 5.86], [4.272, 0.022, 10.432], [0.667, 8.96, 8.584], [3.528, 5.553, 10.871], [0.588, 9.428, 12.626], [5.381, 4.034, 12.161], [3.71, 6.668, 17.815], [1.942, 4.484, 22.034], [8.939, 4.478, 22.04], [0.19, 0.342, 21.743], [0.196, 7.067, 23.136], [7.158, 8.051, 19.375], [5.44, 1.718, 19.685], [7.194, 5.593, 21.756], [8.936, 0.251, 18.342], [7.194, 0.344, 21.75], [5.445, 5.924, 23.567], [0.175, 3.064, 21.552], [3.692, 1.814, 23.135], [1.952, 6.927, 19.626], [1.94, 0.674, 23.553], [0.171, 1.414, 17.835], [5.439, 3.112, 23.52], [1.954, 9.477, 19.88], [1.951, 8.367, 23.499], [3.71, 8.316, 21.547], [0.187, 1.816, 23.135], [1.4, 5.423, 15.282], [3.7, 7.069, 23.135], [8.733, 5.732, 16.006], [8.946, 8.365, 23.513], [8.896, 6.99, 19.452], [1.946, 5.928, 23.559], [1.934, 3.114, 23.502], [5.446, 9.729, 22.031], [0.175, 8.019, 19.376], [8.942, 0.669, 23.56], [3.695, 0.344, 21.741], [5.45, 8.366, 23.51], [7.224, 2.881, 19.411], [5.452, 0.264, 18.326], [5.445, 4.478, 22.043], [5.452, 9.49, 19.879], [3.68, 2.852, 19.384], [1.93, 4.249, 19.819], [5.388, 5.492, 18.344], [5.437, 0.669, 23.558], [8.946, 1.682, 19.714], [5.385, 6.946, 19.774], [7.19, 1.815, 23.142], [0.18, 4.199, 17.862], [8.941, 9.728, 22.033], [3.704, 9.473, 17.913], [8.949, 5.922, 23.564], [3.7, 3.065, 21.554], [0.276, 6.707, 17.805], [3.698, 5.591, 21.751], [1.946, 0.259, 18.323], [7.214, 1.421, 17.851], [5.413, 4.214, 19.923], [6.933, 6.736, 17.812], [8.933, 3.112, 23.518], [7.188, 3.062, 21.557], [1.944, 9.733, 22.027], [8.934, 9.477, 19.895], [0.192, 5.59, 21.75], [3.671, 8.055, 19.383], [1.934, 1.716, 19.679], [0.15, 2.903, 19.389], [8.929, 4.182, 19.858], [0.191, 9.462, 17.924], [7.195, 9.466, 17.891], [1.914, 5.492, 18.118], [7.083, 4.221, 17.931], [0.19, 8.315, 21.55], [7.198, 7.069, 23.142], [8.86, 5.532, 17.862], [7.2, 8.314, 21.552], [3.706, 4.193, 17.888], [4.662, 1.235, 14.107], [6.434, 7.454, 14.913], [9.718, 3.197, 15.169], [3.698, 1.408, 17.829], [10.162, 8.037, 15.333]]}, "structure_after_r2SCAN": {"cell_angstrom": [10.5, 10.5, 29.0], "elements": "O O O O O O Si Si Si O O O Si O Si Si Si Si O O O O O Si O O O Si O O Si O O O Si O O O Si O O Si O O O O O Si Si O Si O O O O O Si O O Si O Si O Si Si Si O O Si O O O O Hf Hf O Hf Hf O O Hf O O O Hf O O O O O O O Hf O Hf O O O O O Hf Hf O O O Hf Hf Hf O Hf O Hf O O O Hf O Hf O O O O O Hf O O O O O Hf O O Hf O Hf O O O Hf O O Hf Hf O O Cs Cs Cs O Cs", "tags": "110011000000110100011000011101011011011011000001000010111000010101010111122221121222212121222121212221222112111121121212212111122212111111112212111111", "positions_angstrom": [[0.258, 5.26, 12.564], [2.158, 8.398, 10.872], [2.245, 6.961, 6.22], [9.739, 0.756, 5.433], [1.04, 1.18, 11.388], [6.734, 10.315, 10.639], [4.377, 3.445, 7.001], [8.325, 4.834, 6.782], [2.793, 5.748, 7.148], [3.972, 4.904, 6.369], [1.731, 2.239, 9.071], [9.006, 8.667, 5.761], [3.619, 9.157, 11.096], [3.279, 9.321, 12.715], [6.05, 4.673, 9.01], [7.405, 0.402, 12.031], [5.438, 9.182, 6.838], [8.047, 7.608, 6.558], [8.058, 1.578, 7.204], [2.788, 3.113, 11.339], [4.581, 7.952, 10.648], [2.16, 9.079, 7.971], [0.265, 2.458, 7.01], [9.608, 6.411, 8.792], [4.755, 3.789, 8.562], [6.891, 3.764, 10.023], [1.726, 7.188, 13.371], [0.006, 10.425, 11.372], [3.973, 8.956, 6.162], [8.292, 4.301, 12.023], [6.451, 1.424, 7.082], [6.968, 2.027, 12.09], [2.923, 4.842, 13.26], [10.213, 9.863, 7.64], [9.761, 4.746, 11.408], [0.111, 3.537, 10.706], [1.187, 9.284, 5.563], [5.708, 6.101, 9.583], [3.672, 4.366, 11.891], [9.506, 5.06, 7.894], [9.486, 5.956, 10.341], [1.468, 5.568, 13.646], [5.422, 9.258, 8.481], [1.712, 4.614, 7.62], [3.032, 2.526, 6.888], [6.487, 8.022, 6.431], [5.645, 2.652, 6.37], [4.195, 6.596, 9.844], [9.346, 2.083, 6.344], [3.34, 6.514, 8.461], [2.411, 8.58, 6.435], [6.914, 4.845, 7.628], [7.025, 10.16, 13.344], [8.411, 7.38, 8.167], [0.176, 9.624, 9.987], [9.027, 0.431, 11.674], [1.423, 2.556, 10.635], [0.404, 7.352, 8.564], [8.251, 6.157, 5.845], [1.647, 2.975, 7.642], [6.047, 0.08, 6.278], [1.824, 8.517, 12.498], [5.942, 1.275, 8.615], [6.86, 3.552, 11.618], [10.173, 9.781, 6.019], [5.588, 10.482, 9.539], [8.738, 3.546, 5.86], [4.142, -0.002, 10.364], [0.667, 8.96, 8.584], [3.468, 5.58, 10.858], [0.5, 9.438, 12.611], [5.306, 4.068, 12.092], [2.606, 6.259, 17.012], [0.746, 4.043, 21.182], [7.743, 4.036, 21.188], [-1.006, -0.099, 20.89], [-1.0, 6.626, 22.283], [6.003, 7.6, 18.547], [4.244, 1.264, 18.848], [5.997, 5.152, 20.903], [7.749, -0.195, 17.476], [5.997, -0.098, 20.897], [4.249, 5.482, 22.714], [-1.021, 2.623, 20.699], [2.496, 1.373, 22.283], [0.774, 6.509, 18.751], [0.744, 0.233, 22.7], [-1.006, 0.986, 16.978], [4.243, 2.671, 22.667], [0.751, 9.035, 19.021], [0.754, 7.926, 22.646], [2.513, 7.875, 20.695], [-1.01, 1.374, 22.282], [0.949, 5.183, 15.055], [2.504, 6.628, 22.282], [7.644, 5.07, 15.13], [7.75, 7.923, 22.66], [7.729, 6.537, 18.626], [0.75, 5.486, 22.706], [0.738, 2.673, 22.649], [4.25, 9.288, 21.178], [-1.008, 7.582, 18.52], [7.746, 0.228, 22.708], [2.499, -0.098, 20.888], [4.254, 7.924, 22.658], [6.03, 2.424, 18.575], [4.235, -0.194, 17.511], [4.249, 4.037, 21.191], [4.255, 9.032, 19.036], [2.486, 2.416, 18.553], [0.767, 3.791, 18.964], [4.23, 5.065, 17.544], [4.241, 0.228, 22.706], [7.76, 1.233, 18.842], [4.245, 6.506, 18.957], [5.993, 1.374, 22.29], [-0.958, 3.755, 17.026], [7.745, 9.287, 21.181], [2.51, 9.035, 17.076], [7.752, 5.481, 22.712], [2.504, 2.624, 20.702], [-0.932, 6.266, 16.946], [2.501, 5.15, 20.898], [0.754, -0.183, 17.484], [6.003, 0.968, 17.01], [4.244, 3.759, 19.086], [5.818, 6.26, 16.976], [7.737, 2.671, 22.666], [5.992, 2.621, 20.705], [0.748, 9.292, 21.175], [7.737, 9.036, 19.024], [-1.004, 5.149, 20.897], [2.502, 7.621, 18.557], [0.741, 1.261, 18.837], [-1.02, 2.457, 18.552], [7.73, 3.738, 18.958], [-1.008, 9.021, 17.047], [5.987, 9.011, 17.041], [0.782, 5.088, 17.245], [5.857, 3.724, 17.05], [-1.006, 7.874, 20.697], [6.002, 6.628, 22.289], [7.719, 5.051, 17.023], [6.003, 7.872, 20.7], [2.59, 3.751, 17.056], [4.952, 2.255, 14.699], [5.38, 7.445, 14.424], [9.477, 2.653, 14.469], [2.503, 0.982, 16.986], [9.073, 7.521, 14.433]]}, "run_times": ["melt and quench of 2 cells with the learned potential PET-MAD, 64 runs (150 atoms): 2,106 to 4,467 s each on 4 vCPUs (AMD EPYC, Intel Xeon).", "r²SCAN relaxation, 127 runs (150 atoms): 109 to 1,030 s each on 16 vCPUs (AMD EPYC, Intel Xeon).", "HSE06 single point, 4 runs (150 atoms): 405 to 669 s each on 16 vCPUs (AMD EPYC, Intel Xeon)."]}